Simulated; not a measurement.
{"formula": "Nb3Fe4B7", "space_group": "Cmcm", "property": "magnetic moments under pressure", "method": {"name": "r²SCAN, from cells of slightly less and more volume with the shape and atoms relaxed, at 0 K", "program": "dft", "known_error": "In our tests of r²SCAN on three strongly magnetic metals, the net moment's fall with pressure was within 12% of the measured one in two of them, but three times too small in YFe₂, and in 29 crystals whose d ln m/d ln V was 1 or more, another meta-GGA found no magnetic order in half, and typically differed by a factor of two in the rest."}, "notes": ["The remaining notes are on the crystal's structure and ground state.", "r²SCAN puts the magnetic metals Cr, Fe and Co too low in energy beside many of their compounds, so one that has been made can seem unstable, most of all where that element is among its competing phases.", "r²SCAN can give a metal moments that are too large, or that the real one lacks, and can choose the wrong order."], "values": {"log_moment_slope_with_log_volume": 1.65, "hydrostatic_bulk_modulus_GPa": 272}, "structure": {"cell": {"a": 3.162, "b": 18.496, "c": 9.015}, "sites": [["Nb", "4c", 0, 0.1955, 0.25], ["Nb", "8f", 0, 0.0801, 0.5526], ["Fe", "4c", 0, 0.041, 0.25], ["Fe", "4c", 0, 0.3465, 0.25], ["Fe", "8f", 0, 0.2995, 0.5021], ["B", "4c", 0, 0.4571, 0.25], ["B", "8f", 0, 0.2107, 0.6525], ["B", "8f", 0, 0.3926, 0.6499], ["B", "8f", 0, 0.4848, 0.5931]], "relaxed_in": "r²SCAN", "starting_structure": "a guess, made by putting other elements into another crystal's structure, and relaxing or resizing it with learned potentials"}, "ground_state": {"method": "r²SCAN", "program": "dft", "energy_above_hull_meV_per_atom": 28, "magnetic_order": "ferromagnetic"}, "notes_on_the_results": {"notes": ["With 2% less and more volume (steps of 0.02 in ln V), and the shape and atoms relaxed, in the same magnetic order, the pressure changes by +5.67 and −5.19 GPa, which is a bulk modulus of 272 GPa. Each 1% of volume changes a by 0.37%, b by 0.32% and c by 0.31%.", "The integral of the spin density's size, which is 0.51 μB per atom, changes by −3.22% when squeezed and by +3.36% when stretched, so d ln m/d ln V is 1.65. The net moment changes by −0.132 and +0.143 μB per formula unit."]}, "run_times": {"this_property": ["r²SCAN relaxation in a fixed cell, 6 runs (28 atoms, 400 k-points, spin-polarised): from 2.0 min (3 steps) to 3.8 min (4 steps) on 16 vCPUs (Intel Xeon), summing to 17 min."]}}